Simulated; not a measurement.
{"property": "migration barrier, by several methods", "host": "ZrSiO4", "host_structure": "zircon-type", "defect": "interstitial C", "charge": 4, "unpaired_electrons": 0, "definition": "The highest point of the lowest path that was found on which the guest can travel without end in at least one direction, counted from the defect's lowest form (a form is a relaxed local minimum), at a fixed charge and spin. As for diffusion in equilibrium, the path needn't pass through that form, though a guest that starts there has to get out of it first. The guest may take a host atom's site while that atom stays beside it (within 3.3 Å for the lowest form, unless the path has a lower one, and about 4.7 Å on the way, or 0.3 Å more in the larger cell). It leaves out the energy to form the defect, and any trapping at others. That path is r²SCAN's, for travel along [0 0 1]. A rough first look in r²SCAN tried the charges +4, +2, 0 and −2. This one was taken as the lowest of those over part of the gap. It needn't be the stable one at a given Fermi level.", "in_every_method": "The structures are r²SCAN's, in fixed supercells on the host's r²SCAN lattice, and the other methods' values are at those. A method shares the doubts of those that it builds on. There is no zero-point, thermal or spin–orbit term, and the two functionals have no added dispersion term. The values are for supercells with no spin polarisation, and a state with opposite moments on two parts of the defect can be lower. A charged cell has a uniform background, and no correction, which would nearly cancel in a barrier.", "check_against_measurements": "The only measured barriers of interstitials in oxides were of H, Li and He in TiO₂, SnO₂ and In₂O₃. The methods agreed far better with each other than with those. The search can miss a lower form or path, which no later method would mend, and a measured barrier can include trapping or be along a harder direction.", "methods": [{"method": "r²SCAN", "program": "dft", "how": "Plane-wave PAW DFT, on the host's r²SCAN lattice, with the supercell fixed and all atoms free. Forms were relaxed from many starts and joined by climbing-image elastic bands, in r²SCAN at 420 eV, in 96 sites with one mean-value k-point. The search then went on from its low forms and hops in 324 sites with the Γ point. In all it took 137 relaxations and 108 bands in r²SCAN. r²SCAN's barrier is from single points on the deciding structures, at 520 eV with one mean-value k-point. Those runs were made earlier, and aren't among the times below.", "known_error": "It missed 5 measured barriers in oxides by 0.42 eV on average (at worst 1.16 too low).", "barrier_eV": 2.14}, {"method": "HSE06", "program": "dft", "how": "r²SCAN's value, plus the change from r²SCAN to HSE06 in self-consistent single points, in 96 sites at 520 eV with one mean-value k-point.", "known_error": "It missed 5 measured barriers in oxides by 0.44 eV on average (at worst 1.17 too low).", "barrier_eV": 2.08}, {"method": "RPA+ on r²SCAN's orbitals", "program": "dft", "how": "r²SCAN's value, plus the change from r²SCAN to exact exchange with random-phase correlation and a local short-range correction, evaluated once on r²SCAN's orbitals. That is for the whole cell of 96 sites at 500 eV, without the cores' correlation, at the one k-point (½, ½, 0).", "known_error": "It missed 5 measured barriers in oxides by 0.47 eV on average (at worst 1.16 too low). Another k-point moved its change by up to 0.24 eV in a test with a small gap, and by 0.03 or less in four others.", "barrier_eV": 2.22, "each_run_with_its_scf": ["19.0 minutes on 32 vCPUs, with 24 GiB", "19.6 minutes on 32 vCPUs, with 24 GiB"]}, {"method": "RPA+ on HSE06's orbitals", "program": "dft", "how": "HSE06's value, plus the change from HSE06 to exact exchange with random-phase correlation and a local short-range correction, evaluated once on HSE06's orbitals. That is for the whole cell of 96 sites at 500 eV, without the cores' correlation, at the one k-point (½, ½, 0).", "known_error": "It missed 5 measured barriers in oxides by 0.47 eV on average (at worst 1.16 too low). Other k-points moved its change by up to 0.05 eV in five hops in Si and Ge.", "barrier_eV": 2.23, "each_run_with_its_scf": ["24.7 minutes on 32 vCPUs, with 35 GiB", "22.8 minutes on 32 vCPUs, with 35 GiB"]}, {"method": "CCSD(T) embedded in RPA+", "program": "dft", "how": "The value in RPA+ on HSE06's orbitals, plus the change when coupled cluster with singles, doubles and perturbative triples replaces it for a region around the defect, in the same cell and at the same k-point. It keeps about 8 to 11 virtual natural orbitals for each occupied one, with an MP2 correction for more. The rest of the crystal stays in RPA+.", "known_error": "It missed 5 measured barriers in oxides by 0.46 eV on average (at worst 1.13 too low). A larger region or more virtual orbitals moved it by up to 0.03 eV in five simple closed-shell hops.", "why_null": "It wasn't run, since a region of whole shells, with all the nearest neighbours of the atoms that change, would have over about 48 occupied orbitals, the limit that was set for these machines' memory.", "barrier_eV": null}], "structures": {"about": "r²SCAN's places in the smaller cell, in Å, of the atoms near the change, at the minimum and then at the saddle, where like atoms are paired by nearness. The saddle needn't lie beside the minimum, so the arrows needn't show a single hop, and an atom's periodic image may be nearer to the guest than the place that is shown.", "unit_cell_ang": [[6.624, 0.0, 0.0], [0.0, 6.624, 0.0], [0.0, 0.0, 5.988]], "supercell_ang": [[-6.624, 6.624, 5.988], [6.624, -6.624, 5.988], [6.624, 6.624, -5.988]], "atoms": ["C 0.00 0.00 0.00 → 0.11 -0.20 -0.45", "O 2.99 -2.02 -3.94 → 2.68 -1.95 -3.24", "O 2.94 1.20 2.71 → 2.65 1.37 1.99", "Si 1.05 -1.86 -1.42 → 1.67 -2.01 -1.84", "Si 2.19 2.66 0.14 → 1.69 1.57 0.60", "O -0.34 0.93 -0.75 → -0.43 0.91 -0.85", "O 0.64 0.06 1.07 → 1.01 0.02 0.60", "O -0.26 -1.33 -0.39 → -0.41 -1.37 -0.27", "O 2.18 1.57 -1.02 → 2.24 1.71 -0.87", "O 1.09 2.66 1.29 → 0.65 2.58 1.26", "O 0.81 -3.12 -2.36 → 0.67 -3.10 -2.46", "O 2.10 -1.98 -0.21 → 2.23 -2.20 -0.35", "O 1.13 -0.67 -2.48 → 1.05 -0.50 -1.94", "Si 4.17 1.27 1.68 → 4.28 1.39 1.54", "Si 4.18 -1.98 -2.85 → 4.28 -1.94 -2.75", "O 3.80 2.60 0.65 → 4.39 2.64 0.54", "O 2.14 4.27 -0.38 → 2.09 4.65 -0.25", "Zr 0.94 -1.92 -4.36 → 0.71 -1.98 -4.49", "Zr 0.88 1.43 3.17 → 0.71 1.47 3.31", "Zr 4.22 -1.95 -5.84 → 4.26 -1.93 -5.96", "Zr 4.22 1.36 4.63 → 4.26 1.40 4.76", "O 5.42 -1.96 -3.89 → 5.26 -1.92 -4.01", "O 5.41 1.44 2.67 → 5.24 1.39 2.81", "O 2.12 1.42 5.05 → 2.12 1.38 5.03", "O 2.15 -1.90 -6.27 → 2.12 -1.90 -6.24", "O -2.46 0.12 0.61 → -2.54 0.18 0.60", "O 4.24 0.18 0.50 → 4.33 0.17 0.51", "O 4.16 -0.75 -1.80 → 4.33 -0.71 -1.72", "O 4.20 -3.16 -1.74 → 4.42 -3.18 -1.73", "O 4.26 -0.73 4.23 → 4.15 -0.67 4.19", "O 4.24 -4.07 -5.45 → 4.17 -3.99 -5.42", "Si 0.81 4.65 -1.38 → 0.90 4.72 -1.35", "Zr 0.96 -2.05 1.75 → 0.95 -2.04 1.62", "O 0.90 -0.70 3.53 → 0.95 -0.66 3.46", "O 4.22 0.14 -5.44 → 4.15 0.14 -5.39", "O 2.98 4.75 2.02 → 2.94 4.60 2.06", "O 4.33 3.45 -1.74 → 4.27 3.50 -1.80", "O 0.91 -4.00 -4.75 → 0.85 -4.02 -4.80", "Zr 0.83 4.78 1.77 → 0.86 4.73 1.65", "Zr 4.30 1.29 -1.49 → 4.32 1.42 -1.40", "O -2.51 -0.71 -1.77 → -2.54 -0.71 -1.79", "O 4.21 3.49 4.20 → 4.18 3.46 4.23", "Zr 0.96 1.40 -2.93 → 0.95 1.47 -2.83", "O -1.18 -1.97 2.01 → -1.15 -1.90 2.04", "O 0.71 3.43 -2.41 → 0.83 3.48 -2.40", "Zr 4.36 4.83 0.14 → 4.17 4.72 0.10", "O 0.91 0.18 -4.79 → 0.95 0.14 -4.68", "Zr -2.50 1.37 -1.34 → -2.50 1.37 -1.36", "Zr -2.54 -1.96 0.14 → -2.50 -1.90 0.16", "O 3.00 -5.21 -3.26 → 2.94 -5.13 -3.25", "O 3.01 -1.93 2.10 → 3.00 -1.89 2.03", "O 0.88 3.50 3.61 → 0.86 3.50 3.60", "Si -2.42 1.37 1.65 → -2.48 1.42 1.65", "O -0.27 4.74 -0.20 → -0.32 4.77 -0.29", "O -1.17 1.39 2.70 → -1.24 1.32 2.73"]}, "run_times": ["r²SCAN single point, in the DFT code, 2 runs (97 atoms): 10 to 11 s each on 16 vCPUs (AMD EPYC).", "HSE06 single point, in the DFT code, 2 runs (97 atoms): 43 to 44 s each on 16 vCPUs (AMD EPYC).", "RPA+ single point on r²SCAN's orbitals, in the DFT code, 2 runs (97 atoms): 1,139 to 1,175 s each on 32 vCPUs (AMD EPYC).", "RPA+ single point on HSE06's orbitals, in the DFT code, 2 runs (97 atoms): 1,368 to 1,485 s each on 32 vCPUs (AMD EPYC)."]}